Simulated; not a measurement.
{"formula": "KMgCl3", "space_group": "P4/mbm", "property": "electronic permittivity and Born charges", "method": {"name": "HSE06 perturbation theory, with the ions held, on the structure from r²SCAN", "program": "dft", "known_error": "In our tests of HSE06 on 19 crystals without moments, the electronic permittivity was typically 2% from the measured one, and at worst 35% too low."}, "notes": ["The indices and the reflectance, at normal incidence, hold well below the gap and above the vibrations, and the polarisability is by Clausius and Mossotti's relation. A single permittivity is a mean over directions, and the single index and the reflectance follow from the mean electronic permittivity. The principal indices are listed lowest first, and the birefringence is their spread.", "Tensors have x along a and y in the plane of a and b, and a Born tensor is that of the atom at its site's listed position, with a row for each direction of the field. An element's sites are numbered in the structure's order.", "The structure's stability wasn't tested in HSE06.", "The remaining notes are on the crystal's structure and ground state.", "The gap of a halide in r²SCAN is typically 25 to 35% too narrow, by our tests."], "caution": "The crystal's structure or ground state is in some doubt; see the notes after the results.", "values": {"electronic_permittivity": 2.65, "refractive_index": 1.63, "principal_refractive_indices": [1.628, 1.628, 1.631], "birefringence": 0.004, "reflectance_below_the_gap": 0.057, "electronic_polarisability_Å3_per_formula_unit": 10.2, "electronic_permittivity_tensor": [[2.65, 0, 0], [0, 2.65, 0], [0, 0, 2.66]], "born_charges_e": [{"site": "K", "mean": 1.24, "tensor": [[1.21, 0.05, 0], [0.05, 1.21, 0], [0, 0, 1.28]]}, {"site": "Mg", "mean": 2.29, "tensor": [[2.28, -0.07, 0], [0.07, 2.28, 0], [0, 0, 2.3]]}, {"site": "Cl1", "mean": -1.19, "tensor": [[-0.87, 0.01, 0], [-0.01, -0.87, 0], [0, 0, -1.82]]}, {"site": "Cl2", "mean": -1.17, "tensor": [[-1.31, 0.44, 0], [0.44, -1.31, 0], [0, 0, -0.88]]}]}, "structure": {"cell": {"a": 6.912, "c": 5.058}, "sites": [["K", "2c", 0, 0.5, 0.5], ["Mg", "2a", 0, 0, 0], ["Cl", "2b", 0, 0, 0.5], ["Cl", "4g", 0.2006, 0.7006, 0]], "relaxed_in": "r²SCAN", "starting_structure": "a calculated one from the Materials Cloud three-dimensional crystals database, as copied in the data set Massive Atomic Diversity"}, "ground_state": {"method": "r²SCAN", "program": "dft", "energy_above_hull_meV_per_atom": 13, "magnetic_order": "none"}, "notes_on_the_results": {"notes": ["The remaining notes are on the crystal's structure and ground state.", "The crystal lies 13 meV per atom above another structure of this formula, one from Alexandria in space group Pnma."]}, "run_times": {"this_property": ["HSE06 single point (10 atoms, 3×3×3 k-mesh): 9 s on 16 vCPUs (AMD EPYC).", "HSE06 DFPT permittivity and Born charges with their ground state (10 atoms, 3×3×3 k-mesh, further k-points of its own for the field's response): 33 s on 16 vCPUs (AMD EPYC).", "Together these used 11 vCPU-minutes."]}}